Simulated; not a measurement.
{"formula": "Cu2Ta4O11", "space_group": "C2/c", "property": "electric field gradients and quadrupole couplings", "method": {"name": "r²SCAN", "program": "dft", "known_error": "In our tests on 74 crystals, 83 quadrupole couplings of various elements lay typically 10% from the measured ones, and within 25% four times in five, though small ones can be far off."}, "notes": ["The gradients are for atoms at rest. Vzz is the tensor's principal value of largest size. A coupling is the size of eQVzz/h, for the isotope's tabulated quadrupole moment Q (Stone, IAEA, INDC(NDS)-0833, 2021). A site's number counts its element's sites in the structure's order.", "Spin–orbit coupling is left out, which can move the gradients at and beside Ta. In our tests it moved some heavy elements' by next to nothing, and Bi's in Bi₂Se₃ by over half.", "The remaining notes are on the crystal's structure and ground state.", "r²SCAN binds monovalent Cu in oxides too weakly against divalent Cu and the metal, by about 0.1 eV for each Cu atom in our test against measurement. So it makes Cu₂O unstable against CuO and Cu, though the real one is stable.", "r²SCAN puts Cu's and Ag's filled d levels too high, so such a compound's gap is typically 0.8 to 1.5 eV too narrow, and can close."], "caution": "Some of these results are doubtful; see the notes after them.", "values": {"sites": {"Cu1": {"Vzz_1e21_V_per_m2": -8.45, "asymmetry": 0.21, "Vzz_axis": "towards a neighbouring O", "isotope": "63Cu", "quadrupole_coupling_size_MHz": 45.0, "highest_NQR_line_MHz": 22.6}, "Cu2": {"Vzz_1e21_V_per_m2": -8.22, "asymmetry": 0.42, "Vzz_axis": "towards a neighbouring O", "isotope": "63Cu", "quadrupole_coupling_size_MHz": 43.7, "highest_NQR_line_MHz": 22.5}, "Ta1": {"Vzz_1e21_V_per_m2": -22.6, "asymmetry": 0.45, "isotope": "181Ta", "quadrupole_coupling_size_MHz": 1735, "highest_NQR_line_MHz": 364}, "Ta2": {"Vzz_1e21_V_per_m2": -25.8, "asymmetry": 0.91, "isotope": "181Ta", "quadrupole_coupling_size_MHz": 1977, "highest_NQR_line_MHz": 386}, "Ta3": {"Vzz_1e21_V_per_m2": 31.3, "asymmetry": 0.58, "isotope": "181Ta", "quadrupole_coupling_size_MHz": 2402, "highest_NQR_line_MHz": 497}, "O1": {"Vzz_1e21_V_per_m2": 2.28, "asymmetry": 0.62, "isotope": "17O", "quadrupole_coupling_size_MHz": 1.41, "highest_NQR_line_MHz": 0.398}, "O2": {"Vzz_1e21_V_per_m2": -4.06, "asymmetry": 0.61, "isotope": "17O", "quadrupole_coupling_size_MHz": 2.51, "highest_NQR_line_MHz": 0.709}, "O3": {"Vzz_1e21_V_per_m2": 2.81, "asymmetry": 0.29, "isotope": "17O", "quadrupole_coupling_size_MHz": 1.74, "highest_NQR_line_MHz": 0.514}, "O4": {"Vzz_1e21_V_per_m2": -1.87, "asymmetry": 0.28, "isotope": "17O", "quadrupole_coupling_size_MHz": 1.16, "highest_NQR_line_MHz": 0.343}, "O5": {"Vzz_1e21_V_per_m2": -4.56, "asymmetry": 0.74, "isotope": "17O", "quadrupole_coupling_size_MHz": 2.83, "highest_NQR_line_MHz": 0.78}, "O6": {"Vzz_1e21_V_per_m2": 0.99, "asymmetry": 0.73, "isotope": "17O", "quadrupole_coupling_size_MHz": 0.615, "highest_NQR_line_MHz": 0.17}}}, "structure": {"cell": {"a": 10.814, "b": 6.196, "c": 12.961, "beta": 106.21}, "sites": [["Cu", "4a", 0, 0, 0], ["Cu", "4b", 0, 0.5, 0], ["Ta", "4c", 0.25, 0.25, 0], ["Ta", "4e", 0, 0.6013, 0.25], ["Ta", "8f", 0.1814, 0.0568, 0.2515], ["O", "4e", 0, -0.0155, 0.25], ["O", "8f", 0.0813, 0.3669, 0.9078], ["O", "8f", 0.1228, 0.3603, 0.2502], ["O", "8f", 0.1571, 0.2638, 0.7225], ["O", "8f", 0.159, 0.0835, 0.09], ["O", "8f", 0.2351, 0.008, 0.9014]], "relaxed_in": "r²SCAN", "starting_structure": "a calculated one from the Materials Project"}, "ground_state": {"method": "r²SCAN", "program": "dft", "energy_above_hull_meV_per_atom": 34, "magnetic_order": "none"}, "notes_on_the_results": {"notes": ["By Löwdin's projections, Cu1's d orbitals hold 9.70 electrons, and dxy + dx²−y² − (dxz + dyz)/2 − dz² is +0.25, with z along the axis of Vzz; Cu2's d orbitals hold 9.71 electrons, and dxy + dx²−y² − (dxz + dyz)/2 − dz² is +0.24, with z along the axis of Vzz. These counts move charge from anions to cations, so they compare only between sites with like neighbours, and to about 0.03 electron. A positive imbalance makes Vzz more positive, but uneven p orbitals, which aren't counted, often outweigh it.", "Where the asymmetry is near 1, Vzz's sign and axis say little."]}, "run_times": {"this_property": ["r²SCAN single point with electric field gradients (34 atoms, 100 k-points): 19 s on 16 vCPUs (AMD EPYC).", "r²SCAN single point (34 atoms, 100 k-points): 26 s on 16 vCPUs (AMD EPYC).", "Together these used 12 vCPU-minutes."]}}